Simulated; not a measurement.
{"formula": "BaSn2VF8", "space_group": "P-1", "property": "lattice thermal conductivity", "of": {"temperature_K": 600}, "method": {"name": "the phonons' Boltzmann equation with three-phonon, four-phonon and isotope scattering but none by spins, and wave-like tunnelling between branches, on forces from r²SCAN+U", "program": "The DFT code, phono3py 4.13 and FourPhonon 1.3, with our own scripts for the force constants", "known_error": "In our tests near 300 K, some in PBEsol, crystals that were too anharmonic for this method or had imaginary modes came out at 0.3 to 4 times the measured value."}, "notes": ["The crystal is taken as perfectly ordered, and any mixing of its elements on one kind of site, as in a solid solution, would usually lower the conductivity, and greatly if their masses differ widely.", "The forces are those of the ferromagnetic state that was calculated, at 0 K. Heat that the spins carry is left out, and so is their scattering of phonons. That scattering would lower the lattice's part, above all where the spins are disordered. In our test at 300 K, MnF₂, MnO and MnTe, and NiO and Fe₂O₃ with a U, came out at 0.7 to 1.4 times their measured conductivities, but Cr₂O₃ at 3.4 times.", "An element's sites are numbered in the order in which the structure lists them.", "Wavevectors q are in the reciprocal axes of the conventional cell.", "The values leave out spin–orbit coupling.", "The remaining notes are on the crystal's structure and ground state.", "In our tests on five chlorides and bromides, the gap in r²SCAN with a U was up to 1.5 eV too narrow. We have tested no fluoride, whose gap may be several eV too narrow.", "r²SCAN+U can choose the wrong magnetic order, or give one to a crystal that really has none."], "caution": "Some of these results are doubtful; see the notes after them.", "structure": {"cell": {"a": 4.917, "b": 5.53, "c": 7.271, "alpha": 85.18, "beta": 91.17, "gamma": 84.99}, "sites": [["Ba", "1a", 0, 0, 0], ["Sn", "2i", 0.4878, 0.454, 0.7175], ["V", "1b", 0, 0, 0.5], ["F", "2i", 0.1307, 0.7343, 0.7212], ["F", "2i", 0.1537, 0.2547, 0.6653], ["F", "2i", 0.3159, 0.9301, 0.3205], ["F", "2i", 0.4365, 0.2759, 0.9789]], "relaxed_in": "r²SCAN+U (U = 1 eV on V)", "starting_structure": "a calculated one from the Alexandria database"}, "values": {"conductivity_W_per_m_K": null}, "ground_state": {"method": "r²SCAN+U", "program": "dft", "energy_above_hull_meV_per_atom": 88, "magnetic_order": "ferromagnetic", "kind_of_order_is_decided_in_this_method": false}, "notes_on_the_results": {"notes": ["The conductivity isn't settled, since in displacements as large as thermal motion's at 600 K the cubic forces are 33.9% of the harmonic ones, and we trust force constants of the lattice at rest only up to 30%. The fitted force constants give no imaginary phonon.", "Its phonons' widths are on average 24.2% of their frequencies, counting none as over 100%, where we trust this perturbation theory only up to 8%. Without four-phonon scattering, whose calculated rates are unsure once they are so high, the mean width would be 14.7%. The solution itself came to 0.77 W/(m K), as a mean over directions. That and the figures below may be far off, and count as no values. In our tests, crystals that were too anharmonic mostly came out at 0.4 to 0.9 times their measured conductivities, but CuI at 4 times. The force constants were fitted to the forces in 142 randomly displaced supercells, with Born charges found by perturbation theory with PBEsol+U, on the crystal as relaxed in that, with a U of 2.4 eV on V.", "By direction, the solution came to 0.65 W/(m K) along a, 0.84 along b and 0.83 along c, and its principal values are 0.65, 0.72 and 0.94. The lowest lies 4° from a.", "The heat capacity is 2.46 MJ/(m³ K). In displacements as large as classical thermal motion's, the cubic forces are 34% of the harmonic ones. The strongest bonds set that figure, which says little of a loosely held atom. Over all the modes, most of which carry little heat, the phonons' widths are on average 24.2% of their frequencies, and would be 14.7% without four-phonon scattering. Four-phonon collisions make 30% of the scattering of those that carry the heat.", "Half of the heat is carried by phonons below 41 cm⁻¹, and nine tenths below 329, in a spectrum that reaches 501. Half is carried by free paths of over 1.7 nm, in modes that hold 0.88% of the heat capacity. Half is carried by phonons that are faster than 1.9 km/s, and half by those that live longer than 0.94 ps. These medians follow whichever modes still carry the heat, so more scattering can raise them.", "By frequency, in steps of 50 cm⁻¹ from zero, the shares of the heat are 57, 9, 7, 5, 6, 5, 2, 4 and 3%, with 2% above 450. By branch, counted from the lowest at each wavevector, the first 6 carry 13, 27, 20, 1, 1 and 1%, and the other 30 together 36%.", "These are the 8 modes with the largest shares of the heat on this mesh of 693 wavevectors, each with its number of equivalent wavevectors, its frequency, speed and lifetime, and their joint share: branch 2 at q = (0, 1/9, 0), ×2, 16 cm⁻¹, 2.5 km/s, 14 ps, 3.9%; branch 3 at q = (0, 0, 1/7), ×2, 27 cm⁻¹, 3.9 km/s, 4.1 ps, 2.6%; branch 2 at q = (0, 0, 1/7), ×2, 14 cm⁻¹, 2.1 km/s, 12 ps, 2.4%; branch 3 at q = (0, 1/9, 0), ×2, 26 cm⁻¹, 4.2 km/s, 3.0 ps, 2.3%; branch 3 at q = (1/11, 0, 0), ×2, 19 cm⁻¹, 3.8 km/s, 4.0 ps, 2.3%; branch 1 at q = (0, 1/9, 0), ×2, 12 cm⁻¹, 2.0 km/s, 11 ps, 2.0%; branch 2 at q = (1/11, 0, 0), ×2, 15 cm⁻¹, 2.7 km/s, 6.5 ps, 1.9%; branch 2 at q = (1/11, 1/9, 0), ×2, 19 cm⁻¹, 2.0 km/s, 11 ps, 1.6%. The modes nearest Γ also stand for the longer waves that the mesh misses, so their shares, and those of the lowest frequencies, depend on the mesh. The four-phonon rates are sampled at random, so the lifetime and share of a mode that is scattered mostly that way can be far off.", "It would be 19% higher without four-phonon scattering, the same with one isotope of each element, and the same by relaxation times, which treat every collision as resisting the flow. Tunnelling between modes gives 65% of it, or 0.50 W/(m K), which is left out of the shares of the heat above. Our own correction for the longest sound waves, which phono3py's mesh samples poorly, gives 5% of the conductivity. In grains of 100 nm, whose walls scatter every phonon, it is 0.75 W/(m K), or 97% as much. That includes 0.50 W/(m K) of tunnelling, which was calculated again with the walls' scattering added to the modes' widths. Of the heat in those grains, tunnelling aside, half is carried below 45 cm⁻¹ and nine tenths below 342, and the lowest three branches carry 57%. With tunnelling, the conductivity within such a grain is 0.63 W/(m K) along a, 0.81 along b and 0.81 along c. Tunnelling isn't calculated again for the mean values without four-phonon scattering and with one isotope of each element, but is held at 0.50 W/(m K).", "By the fitted force constants, the lowest optical mode at Γ is 58 cm⁻¹, with 50% of its kinetic energy on Ba and 35% on F (25% on F4); and the lowest mode of the waves that double the cell, at q = (0, 0, 1/2), is 29 cm⁻¹, with 63% of its kinetic energy on Ba, 25% on Sn and 12% on F. Under 40 cm⁻¹ the fit can be off by tens of cm⁻¹, and can hide a weak instability. A mode can be low because its atoms are heavy, so these shares needn't show which atom is held most loosely.", "At 600 K its phonons are strongly damped. Heat then also shifts their frequencies, which is left out, and can change the value by a third or more.", "A separate calculation of its harmonic spectrum, by frozen waves, found no imaginary mode at its own wavevectors.", "The remaining notes are on the crystal's structure and ground state.", "The magnetic order is undecided, since the lowest states are too close to rank with confidence."]}, "run_times": {"this_property": ["Drawing of randomly displaced supercells: 2 s on 4 vCPUs (Intel Xeon).", "r²SCAN+U single point, 146 runs (spin-polarised): from 12 s (36 atoms, 12 k-points) to 82 s (60 atoms, 2×2×2 k-mesh) on 16 vCPUs, summing to 59 min.", "PBEsol+U single point (12 atoms, 48 k-points, spin-polarised): 13 s on 4 vCPUs (Intel Xeon).", "PBEsol+U single point (12 atoms, 210 k-points, spin-polarised): 15 s on 16 vCPUs (AMD EPYC).", "PBEsol+U relaxation (12 atoms, 48 k-points, spin-polarised, 8 steps): 13 s on 16 vCPUs (AMD EPYC).", "PBEsol+U single point with band energies, 3 runs (12 atoms, 210 k-points, spin-polarised): from 14 s (bands at 15 k-points) to 28 s (bands at 186 k-points) on 16 vCPUs, summing to 60 s.", "PBEsol+U DFPT permittivity and Born charges with their ground state (12 atoms, 120 k-points, further k-points of its own for the field's response, spin-polarised): 74 s on 16 vCPUs (AMD EPYC).", "phono3py and FourPhonon, phonon Boltzmann transport with three-phonon scattering and randomly sampled four-phonon processes, after a fit of force constants to given forces (12 atoms, 693 three-phonon q-points): 8.6 min on 16 vCPUs (AMD EPYC).", "Together these used 19 vCPU-hours."]}}